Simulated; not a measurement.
{"formula": "AlSiP3", "space_group": "Pnma", "property": "effective masses", "method": {"name": "r²SCAN without spin–orbit coupling or phonons, as the bare bands' conductivity masses, averaged over each edge's carriers at 300 K", "program": "The DFT code and BoltzTraP2 26.3.1"}, "notes": ["A carrier's mass is the harmonic mean over directions.", "The distance to the next band is the least at one k-point, among the states within 0.1 eV of the edge.", "Coordinates of k are in the reciprocal axes of the conventional cell."], "caution": "Some of these results are doubtful; see the notes after them.", "structure": {"cell": {"a": 5.887, "b": 9.886, "c": 6.113}, "sites": [["Al", "4a", 0, 0, 0], ["Si", "4c", 0.0001, 0.25, 0.4378], ["P", "4c", 0.1136, 0.25, 0.0878], ["P", "8d", 0.1101, 0.0588, 0.6069]], "relaxed_in": "r²SCAN", "starting_structure": "a measured one from the Crystallography Open Database"}, "values": {"electron_mass_mₑ": 0.31, "electron_masses_by_direction_mₑ": {"along a": 0.22, "along c": 0.38, "along b": 0.41}, "electron_density_of_states_mass_mₑ": 0.5, "effective_density_of_conduction_states_at_300_K_per_cm3": 8.9e+18, "conduction_bottom_at": "zone-boundary point k = (0.5, 0, 0.5)", "distance_to_the_next_conduction_band_eV": 0.0, "hole_mass_mₑ": 0.47, "hole_masses_by_direction_mₑ": {"along c": 0.32, "along a": 0.33, "along b": 4.5}, "hole_density_of_states_mass_mₑ": 1.1, "effective_density_of_valence_states_at_300_K_per_cm3": 2.7e+19, "valence_top_at": "near k = (0, 0.4, 0)", "distance_to_the_next_valence_band_eV": 0.0}, "ground_state": {"method": "r²SCAN", "program": "dft", "energy_above_hull_meV_per_atom": 12, "magnetic_order": "none"}, "notes_on_the_results": {"notes": ["Two bands meet at the conduction bottom.", "The gap of these bands, 0.52 eV, is well under HSE06's with spin–orbit coupling, 0.87, so a light band's mass is probably too light.", "The remaining notes are on the crystal's structure and ground state.", "At its size, the gap in r²SCAN is typically 20 to 40% too narrow, by our tests, and can be under half the real one."], "on_the_method": {"known_error": "These bands' gap is far from HSE06's, which our tests don't cover, and a light band's mass can then be off by a factor of two or more."}}, "run_times": {"this_property": ["r²SCAN single point with band energies, 6 runs (20 atoms, 72 k-points): from 7 s (bands at 36 k-points) to 29 s (bands at 320 k-points) on 16 vCPUs (AMD EPYC), summing to 2.1 min.", "r²SCAN single point with band energies (20 atoms, 72 k-points, bands at 1 k-point): 14 s on 4 vCPUs (AMD EPYC).", "BoltzTraP2, band interpolation and Boltzmann transport (20 atoms, 4 bands, 645 irreducible k-points): 12 s on 4 vCPUs (AMD EPYC).", "Together these used 35 vCPU-minutes."]}}